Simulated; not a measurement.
{"formula": "Ti3WN4", "space_group": "Pm-3m", "property": "core-level shift in X-ray photoemission", "of": {"line": "Ti 2p", "reference": "titanium, in space group 194"}, "method": {"name": "r²SCAN without spin–orbit coupling, with a core electron lifted to the Fermi level on one atom in a supercell of 64 atoms, and the valence electrons relaxed (ΔSCF). Our own script subtracts the reference crystal's result", "program": "VASP 6.6.1", "known_error": "In our tests on 43 lines of metals it missed the measured shifts by 0.3 eV on average, and Pd's and Pt's in intermetallics were about 0.6 too high."}, "notes": ["A positive shift is a higher binding energy than the reference's. The initial-state part is from the level's depth in the ground state, and the screening part is positive where the hole is screened less well than in the reference. Satellites, vibrations and surfaces are left out.", "The level's depth is from the crystal's own cell, and the screening part from two runs of the supercell with the same settings, with the hole and without. There the hole's atom is a species of its own, and the others may have softer PAW files.", "The reference was calculated at its measured structure."], "structure": {"cell": {"a": 4.253}, "sites": [["Ti", "3c", 0, 0.5, 0.5], ["W", "1a", 0, 0, 0], ["N", "1b", 0.5, 0.5, 0.5], ["N", "3d", 0.5, 0, 0]], "relaxed_in": "r²SCAN", "starting_structure": "an ordered model of a disordered alloy, made by putting other elements into a structure from the Materials Project or the Crystallography Open Database and relaxing it with the learned potential PET-OMat"}, "values": {"binding_energy_from_the_fermi_level_eV": 454.7, "binding_energy_shift_eV": 0.9, "initial_state_part_eV": 1.08, "screening_part_eV": -0.18, "counted_from": "the Fermi level", "reference_counted_from": "the Fermi level"}, "ground_state": {"method": "r²SCAN", "program": "our DFT code", "energy_above_hull_meV_per_atom": 138, "magnetic_order": "none"}, "run_times": {"this_property": ["VASP, r²SCAN ground state with its core levels, 2 runs: 37 s (2 atoms, 6,776 k-points) and 39 s (8 atoms, 1,024 k-points) on 16 vCPUs.", "VASP, r²SCAN ΔSCF core-level binding energy from a ground state and a core-hole run, 2 runs: 8.3 min (36 atoms, 4×4×4 k-mesh) and 13 min (64 atoms, 54 k-points) on 16 vCPUs (AMD EPYC).", "Together these used 5.9 vCPU-hours.", "Its runs, timed or not, include those on its reference."]}}